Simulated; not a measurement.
{"formula": "MgMn3TiO8", "space_group": "Cm", "property": "Bader charges", "method": {"name": "r²SCAN+U (U = 1.7 eV on Mn and 1.4 eV on Ti), with Bader's analysis of the density", "program": "our DFT code", "known_error": "In our tests on over 100 crystals, our DFT code's and VASP's mean charges of an element differed by 0.01 e in the median, and by about 0.3 e at most, in perchlorates, where our DFT code's match a calculation with all the electrons."}, "notes": ["Sites are numbered by element in the order of the structure's list, and are given only where an element's atoms differ by 0.05 e or more.", "A Bader charge is not an oxidation state: in a salt it's usually smaller, and in an alloy it also counts how the atoms share the space.", "Our own script averages the atoms' charges, and gives any maximum of the density on a bond between two like atoms of a non-metal or metalloid to those atoms.", "The remaining notes are on the crystal's structure and ground state.", "In our tests on oxides, the gap in r²SCAN with a U missed measured ones by 0.5 eV on average, and was about as often too wide as too narrow.", "r²SCAN+U can choose the wrong magnetic order, or give one to a crystal that really has none."], "caution": "The crystal's structure or ground state is in some doubt; see the notes after the results.", "structure": {"cell": {"a": 10.506, "b": 5.764, "c": 5.779, "beta": 122.88}, "sites": [["Mg", "2a", 0, 0, 0], ["Mn", "2a", 0.366, 0, 0.6158], ["Mn", "4b", 0.1149, 0.2548, 0.618], ["Ti", "2a", 0.3658, 0, 0.1318], ["O", "2a", 0.1336, 0, 0.8582], ["O", "2a", 0.1399, 0, 0.4154], ["O", "2a", 0.5802, 0, 0.8067], ["O", "2a", 0.5901, 0, 0.377], ["O", "4b", 0.3641, 0.2175, 0.374], ["O", "4b", 0.3656, 0.2255, 0.8669]], "relaxed_in": "r²SCAN+U (U = 1.7 eV on Mn and 1.4 eV on Ti)", "starting_structure": "a calculated one from the Materials Project"}, "values": {"mean_charges_e": {"Mg": 1.76, "Mn": 1.87, "Ti": 2.36, "O": -1.22}, "charges_of_unlike_sites_e": {"Mn1": 1.99, "Mn2": 1.81, "O1": -1.34, "O2": -1.29, "O3": -1.08, "O4": -1.14, "O5": -1.11, "O6": -1.33}, "mean_basin_volumes_Å3": {"Mg": 5.4, "Mn": 7.6, "Ti": 6.8, "O": 14.0}}, "ground_state": {"method": "r²SCAN+U", "program": "our DFT code", "energy_above_hull_meV_per_atom": 92, "magnetic_order": "antiferromagnetic"}, "notes_on_the_results": {"notes": ["The remaining notes are on the crystal's structure and ground state.", "In rougher runs, whose k-points may differ, another magnetic order lies level with the one that is given, and has a gap in r²SCAN+U that is about 0.4 eV narrower.", "In its magnetic order, a distortion shifts atoms by up to 0.02 Å, which is averaged out in the structure that is given."]}, "run_times": {"this_property": ["Our DFT code, r²SCAN+U single point with Bader charges (26 atoms, 147 k-points, spin-polarised): 2.4 min on 16 vCPUs (AMD EPYC)."]}}